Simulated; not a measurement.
{"formula": "BaCaAu2In2", "space_group": "P-3m1", "property": "surface energy and work function", "of": {"face": "(1 0 -1 0)", "terminations": ["BaCa, with AuIn at 1.41 Å beneath it as cut", "AuIn, with AuIn at 1.41 Å beneath it as cut"]}, "method": {"name": "r²SCAN on a slab", "program": "dft", "known_error": "In our r²SCAN tests, work functions were 0.2 eV too low on average and up to 0.7 (37 faces of 16 crystals), and five elements' mean surface energies within 21% of measurement; compounds' are untested."}, "notes": ["The surface stress is rough: in our test on one face of a metal, it went from 0.8 to 1.9 N/m with the mesh and the thickness.", "The slab's two sides differ, so its energy and stress are their means, and any pair of numbers is in the order of the terminations.", "The slab is bare and stoichiometric. A learned potential (PET-OMat) chose its cut and starting positions, from which r²SCAN relaxed it, with its middle held. A reconstruction may have been missed, and no other thickness was tried.", "The values leave out spin–orbit coupling."], "structure": {"cell": {"a": 4.871, "c": 8.042}, "sites": [["Ba", "1a", 0, 0, 0], ["Ca", "1b", 0, 0, 0.5], ["Au", "2d", "1/3", "2/3", 0.3081], ["In", "2d", "1/3", "2/3", 0.6966]], "relaxed_in": "r²SCAN", "starting_structure": "a calculated one from the Alexandria database", "slab": {"atoms": 24, "thickness_A": 16.9, "surface_cell": {"a": 4.87, "b": 8.04, "gamma": 90.0}}}, "values": {"mean_surface_energy_J_per_m2": 0.89, "work_function_eV": [2.4, 3.97], "mean_tensile_surface_stress_averaged_over_directions_N_per_m": 0.1, "outer_atoms_move_out_from_slab_middle_A": [{"Ba": -0.39, "Ca": -0.03}, {"Au": -0.27, "In": -0.02}]}, "ground_state": {"method": "r²SCAN", "program": "dft", "energy_above_hull_meV_per_atom": 24, "magnetic_order": "none"}, "notes_on_the_results": {"notes": ["The cut breaks 7.7 Ba–Au (3.75 Å), 7.7 Ba–In (3.72 Å), 7.7 Ca–Au (3.21 Å), 7.7 Ca–In (3.23 Å) and 5.1 Au–In (2.81 Å) bonds per nm², for the two new faces together.", "Another cut of this face gives 0.87 J/m², as the mean of its two sides.", "Another cut of this face gives 0.91 J/m²."]}, "run_times": {"this_property": ["The learned potential PET-OMat, first guess at the structure, which DFT may not use (6 atoms): 8 s on 4 vCPUs (AMD EPYC).", "The learned potential PET-OMat, screening and relaxations of candidate slabs, 3 runs (at most 112 atoms): from 46 s (1 face) to 3.3 min (12 faces) on 16 vCPUs (AMD EPYC), summing to 5.3 min.", "r²SCAN relaxation in a fixed cell, 7 runs (cell with vacuum): from 25 s (12 atoms, 64 k-points, 4 steps) to 5.7 min (48 atoms, 24 k-points, 5 steps) on 16 vCPUs (Intel Xeon), summing to 18 min.", "r²SCAN single point, 4 runs: from 45 s (6 atoms, 1,296 k-points) to 2.4 min (6 atoms, 1,344 k-points) on 4 vCPUs (Intel Xeon), summing to 6.5 min.", "r²SCAN single point, 10 runs: from 61 s (24 atoms, 84 k-points, cell with vacuum) to 5.1 min (48 atoms, 48 k-points, cell with vacuum) on 16 vCPUs (Intel Xeon), summing to 21 min.", "Together these used 12 vCPU-hours.", "These runs were for 7 cuts of its faces together."]}}